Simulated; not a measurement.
{"material": "amorphous SiO₂/largely crystalline HfO₂ with an oxide layer of 50% Ba and 50% Rb", "family": "dipole layers between amorphous silica and largely crystalline hafnia", "design": {"dopant": "Ba", "codopant": "Rb", "share": 50}, "added_cations_1e14_per_cm2": {"Ba": 3.63, "Rb": 3.63}, "method": "Learned potentials made this structure. NEP89 quenched the two films, and PET-MAD relaxed them, and then, with every mass set to 25 u, melted the middle of the stack at 5000 K, held it at 3200 K for 4.5 ps, cooled it to 1400 K in 9 ps and then to 100 K, and relaxed it. r²SCAN at 500 eV (PAW, Γ point, dipole correction) then relaxed it for up to 12 steps, towards 0.12 eV/Å. Atoms tagged 0 stayed where the potentials put them, and those tagged 2 moved as one body. The undoped stacks' and crystalline oxides' values were calculated beforehand in the DFT code, with the same PAW files. A threshold shift is the vacuum step of a blank, which is the same stack with a layer of HfO₂, less this stack's.", "check_against_measurements": "This method missed its check: for six elements, differences between mean shifts were 0.32 V off, where 0.25 was allowed and predicting no change gives 0.44. That supports a large change's direction, and not its size. The other quantities are unchecked. No measured shift was compared for Ba. No measured shift was compared for Rb.", "limits": "There is no silicon channel, gate metal or fixed charge, and the layer was put at the interface by hand. The potentials have no explicit long-range electrostatics. PET-MAD's energies favour large dipoles more than r²SCAN's do, so it probably exaggerates differences between layers. The slab's free faces can set its gap. The melt's height is fixed by an assumed volume for each oxide, which the added thickness mostly repeats.", "note": "This is one small glass. Its step scatters from glass to glass by 0.6 to 1.2 V, depending on the layer, so only the mean of many is a prediction. A state's shares are as the DFT code divides it among the atoms, and another division would give other shares.", "zero_of_the_shifts": "The blank only adds HfO₂ to HfO₂, which should shift nothing, yet its vacuum step lies 0.26 ± 0.05 V from that of the stack with no layer, for an unknown cause. So the zero of these shifts is unsure by about that much, and those from the blank were mostly more negative than the measured ones.", "threshold_shift_of_all_cells_V": {"mean": -1.64, "standard_error": 0.106, "cells": 126, "mean_from_the_stack_with_no_layer": -1.378}, "r2SCAN": {"vacuum_step_hafnia_less_silica_eV": 3.095, "slab_gap_eV": 1.452, "highest_filled_state_shares": {"O": 0.96, "Si": 0.0, "Hf": 0.04, "Ba": 0.0, "Rb": 0.0}, "lowest_empty_state_shares": {"O": 0.67, "Si": 0.26, "Hf": 0.0, "Ba": 0.0, "Rb": 0.07}, "threshold_shift_V": -4.619, "largest_force_left_eV_per_angstrom": 0.065, "dopants": {"Ba": {"effective_coordination_number": 5.38, "oxygen_bond_angstrom": 2.67, "share_of_its_oxygens_on_Si": 0.32, "share_of_its_oxygens_on_Hf": 0.82}, "Rb": {"effective_coordination_number": 5.38, "oxygen_bond_angstrom": 3.01, "share_of_its_oxygens_on_Si": 0.59, "share_of_its_oxygens_on_Hf": 0.45}}, "Si_O_Si_bridges": 43, "oxygens_on_one_Si": 10, "O_O_bonds": 0}, "structure_from_the_learned_potentials": {"cell_angstrom": [10.5, 10.5, 30.0], "elements": "O Si Si O O O Si O O O O Si O Si Si O Si Si O O O Si Si O O O O O O O O O Si O O O Si Si O O O Si O O O O Si O Si O Si O O O O Si O O Si Si O O Si Si O O Si O Si O O O Hf O O Hf O O Hf O O O Hf Hf Hf O O Hf O O Hf O O Hf O O O Hf O O O O O O Hf Hf O O O O O O O O O O O Hf Hf O O O O O O Hf Hf O O Hf O O Hf Hf Hf O O O O Hf O Hf Hf Hf Ba O O O O Rb Ba Ba Rb Rb Rb O O Ba", "tags": "11011110011110101111101110110111100101000000001100000110011111001001000012212211222112212211122211111112211121121222122111212212221122222111122111111111111111", "positions_angstrom": [[1.344, 2.312, 9.643], [2.033, 8.324, 9.609], [0.545, 3.571, 9.048], [0.467, 2.526, 12.107], [10.463, 4.515, 10.205], [2.127, 6.152, 18.571], [7.895, 1.908, 13.89], [4.433, 6.752, 5.461], [5.133, 9.379, 5.957], [9.273, 2.75, 14.232], [4.857, 5.541, 9.685], [9.553, 5.58, 11.042], [0.52, 0.806, 13.975], [8.955, 9.348, 7.097], [9.853, 10.152, 14.083], [5.259, 4.156, 5.517], [0.722, 7.905, 12.308], [0.326, 2.451, 13.756], [0.938, 8.483, 10.76], [4.917, 0.854, 10.448], [8.446, 4.925, 12.002], [8.358, 6.497, 8.351], [3.69, 10.371, 11.069], [7.274, 2.609, 12.53], [6.825, 1.866, 15.081], [4.256, 7.725, 7.898], [8.84, 6.536, 9.896], [10.435, 6.482, 12.029], [6.817, 6.023, 8.274], [8.435, 0.358, 13.62], [2.046, 7.619, 13.103], [9.778, 9.575, 15.594], [6.225, 0.558, 9.544], [9.848, 2.943, 8.073], [9.446, 10.3, 8.311], [4.307, 9.629, 12.289], [4.066, 5.213, 5.895], [0.871, 1.465, 10.993], [5.896, 3.523, 7.927], [5.955, 1.586, 6.002], [10.474, 4.151, 5.784], [6.244, 3.152, 6.381], [1.408, 8.662, 8.134], [2.59, 8.597, 5.894], [10.284, 9.016, 6.172], [8.441, 7.936, 7.671], [6.984, 4.132, 11.948], [9.944, 0.711, 10.604], [6.064, 0.06, 6.615], [7.864, 3.404, 6.194], [1.165, 8.214, 6.601], [2.559, 4.74, 5.447], [1.379, 4.453, 7.95], [7.532, 1.559, 9.261], [2.248, 0.673, 11.355], [1.242, 4.994, 6.399], [0.971, 6.608, 6.43], [2.572, 6.772, 9.546], [2.817, 1.642, 17.198], [8.683, 0.397, 9.626], [7.364, 9.908, 10.08], [6.817, 4.068, 10.282], [9.262, 3.897, 6.859], [3.867, 6.323, 8.688], [3.233, 9.405, 9.803], [5.434, 0.229, 8.115], [4.122, 8.143, 6.3], [10.17, 8.951, 13.015], [6.134, 4.733, 8.988], [9.126, 5.378, 7.501], [7.634, 10.082, 6.458], [3.843, 5.244, 7.494], [3.619, 7.651, 17.278], [5.587, 7.714, 22.736], [5.585, 10.437, 22.543], [0.676, 9.431, 17.113], [9.086, 7.713, 22.735], [7.338, 5.227, 24.498], [1.708, 0.13, 20.101], [7.302, 1.261, 20.878], [9.089, 10.436, 22.543], [0.336, 2.786, 24.548], [9.086, 3.934, 24.124], [8.976, 0.97, 19.557], [5.89, 10.337, 20.422], [3.835, 5.228, 24.498], [9.084, 2.462, 22.735], [7.846, 4.387, 18.958], [3.835, 8.036, 24.55], [7.336, 2.786, 24.553], [9.226, 7.741, 20.016], [3.547, 5.854, 16.189], [2.044, 8.288, 16.217], [9.088, 9.183, 24.126], [0.337, 8.035, 24.549], [0.337, 10.478, 24.5], [7.443, 6.881, 20.916], [3.45, 4.693, 17.894], [4.081, 1.063, 20.942], [4.279, 1.399, 16.447], [5.601, 1.061, 18.868], [9.174, 3.031, 19.413], [10.029, 8.168, 18.174], [0.335, 5.228, 24.498], [2.087, 3.933, 24.124], [6.272, 1.988, 17.056], [0.246, 6.467, 20.798], [7.927, 0.961, 17.806], [7.336, 10.476, 24.5], [0.215, 0.253, 18.659], [6.218, 4.33, 20.092], [9.088, 5.187, 22.54], [3.723, 6.823, 20.935], [2.087, 10.436, 22.543], [5.587, 5.188, 22.542], [5.587, 2.462, 22.737], [8.127, 9.502, 19.817], [5.587, 3.934, 24.125], [7.336, 6.598, 23.024], [2.757, 1.361, 18.81], [8.508, 6.206, 18.699], [2.333, 3.224, 17.1], [2.087, 2.462, 22.735], [0.634, 8.931, 20.584], [3.836, 2.786, 24.55], [3.836, 1.347, 23.026], [4.842, 2.762, 19.919], [7.337, 8.035, 24.552], [2.085, 5.187, 22.541], [2.087, 9.183, 24.125], [0.33, 1.342, 20.897], [5.549, 8.541, 19.654], [0.335, 6.598, 23.023], [5.587, 9.184, 24.126], [0.335, 1.347, 23.025], [2.086, 7.714, 22.733], [3.836, 10.477, 24.501], [4.946, 6.244, 18.351], [4.984, 3.358, 17.958], [1.943, 7.407, 20.142], [3.366, 4.004, 19.876], [7.335, 1.348, 23.026], [3.836, 6.598, 23.024], [5.577, 6.577, 20.214], [0.894, 3.891, 20.508], [7.397, 3.706, 17.195], [2.552, 8.894, 18.83], [1.815, 0.572, 16.488], [5.006, 8.553, 16.305], [2.66, 0.918, 7.595], [3.419, 9.99, 14.659], [2.972, 5.321, 13.707], [6.333, 5.488, 15.471], [6.492, 7.861, 11.942], [0.074, 4.928, 16.468], [1.322, 3.51, 14.345], [5.864, 4.932, 12.73], [7.414, 8.94, 17.285]]}, "structure_after_r2SCAN": {"cell_angstrom": [10.5, 10.5, 30.0], "elements": "O Si Si O O O Si O O O O Si O Si Si O Si Si O O O Si Si O O O O O O O O O Si O O O Si Si O O O Si O O O O Si O Si O Si O O O O Si O O Si Si O O Si Si O O Si O Si O O O Hf O O Hf O O Hf O O O Hf Hf Hf O O Hf O O Hf O O Hf O O O Hf O O O O O O Hf Hf O O O O O O O O O O O Hf Hf O O O O O O Hf Hf O O Hf O O Hf Hf Hf O O O O Hf O Hf Hf Hf Ba O O O O Rb Ba Ba Rb Rb Rb O O Ba", "tags": "11011110011110101111101110110111100101000000001100000110011111001001000012212211222112212211122211111112211121121222122111212212221122222111122111111111111111", "positions_angstrom": [[1.357, 2.314, 9.618], [2.054, 8.332, 9.604], [0.545, 3.571, 9.048], [0.534, 2.573, 12.073], [10.478, 4.531, 10.181], [2.409, 5.958, 18.516], [7.947, 1.83, 13.775], [4.433, 6.752, 5.461], [5.133, 9.379, 5.957], [9.282, 2.711, 14.122], [4.847, 5.518, 9.667], [9.565, 5.583, 11.035], [0.571, 0.824, 13.89], [8.955, 9.348, 7.097], [9.948, 10.144, 14.024], [5.259, 4.156, 5.517], [0.787, 7.876, 12.28], [0.359, 2.477, 13.737], [0.953, 8.486, 10.732], [4.909, 0.912, 10.404], [8.472, 4.892, 11.969], [8.358, 6.497, 8.351], [3.722, 10.377, 11.04], [7.348, 2.512, 12.382], [6.857, 1.74, 14.922], [4.256, 7.725, 7.898], [8.867, 6.541, 9.877], [10.443, 6.49, 12.003], [6.817, 6.023, 8.274], [8.513, 0.283, 13.495], [2.132, 7.568, 13.013], [9.899, 9.505, 15.496], [6.233, 0.58, 9.545], [9.848, 2.943, 8.073], [9.446, 10.3, 8.311], [4.406, 9.619, 12.206], [4.066, 5.213, 5.895], [0.903, 1.48, 10.994], [5.896, 3.523, 7.927], [5.955, 1.586, 6.002], [10.474, 4.151, 5.784], [6.244, 3.152, 6.381], [1.408, 8.662, 8.134], [2.59, 8.597, 5.894], [10.284, 9.016, 6.172], [8.441, 7.936, 7.671], [7.03, 4.068, 11.915], [9.956, 0.75, 10.58], [6.064, 0.06, 6.615], [7.864, 3.404, 6.194], [1.165, 8.214, 6.601], [2.559, 4.74, 5.447], [1.379, 4.453, 7.95], [7.537, 1.567, 9.2], [2.279, 0.671, 11.308], [1.242, 4.994, 6.399], [0.971, 6.608, 6.43], [2.568, 6.775, 9.522], [3.009, 1.443, 17.093], [8.694, 0.427, 9.624], [7.375, 9.95, 10.099], [6.848, 4.054, 10.243], [9.262, 3.897, 6.859], [3.867, 6.323, 8.688], [3.25, 9.42, 9.763], [5.434, 0.229, 8.115], [4.122, 8.143, 6.3], [10.244, 8.938, 12.952], [6.134, 4.733, 8.988], [9.126, 5.378, 7.501], [7.634, 10.082, 6.458], [3.843, 5.244, 7.494], [3.813, 7.444, 17.252], [5.843, 7.516, 22.59], [5.841, 10.239, 22.397], [0.81, 9.297, 17.004], [9.342, 7.515, 22.589], [7.594, 5.029, 24.352], [1.961, -0.083, 20.018], [7.503, 1.119, 20.709], [9.345, 10.238, 22.397], [0.592, 2.588, 24.402], [9.342, 3.736, 23.978], [9.22, 0.802, 19.46], [6.173, 10.079, 20.299], [4.091, 5.03, 24.352], [9.34, 2.265, 22.589], [8.129, 4.195, 18.817], [4.091, 7.838, 24.404], [7.592, 2.588, 24.407], [9.462, 7.555, 19.927], [3.697, 5.656, 16.127], [2.203, 8.085, 16.198], [9.344, 8.985, 23.98], [0.593, 7.837, 24.403], [0.593, 10.28, 24.354], [7.715, 6.677, 20.771], [3.714, 4.454, 17.831], [4.325, 0.841, 20.801], [4.465, 1.154, 16.352], [5.829, 0.788, 18.734], [9.458, 2.841, 19.273], [10.198, 7.993, 18.025], [0.591, 5.03, 24.352], [2.343, 3.735, 23.978], [6.496, 1.755, 16.97], [0.472, 6.25, 20.634], [8.171, 0.747, 17.679], [7.592, 10.278, 24.354], [0.435, 0.035, 18.56], [6.511, 4.137, 19.939], [9.344, 4.989, 22.394], [4.013, 6.614, 20.795], [2.343, 10.238, 22.397], [5.843, 4.99, 22.396], [5.843, 2.264, 22.591], [8.327, 9.324, 19.741], [5.843, 3.736, 23.979], [7.592, 6.4, 22.878], [2.933, 1.134, 18.689], [8.673, 6.046, 18.502], [2.584, 3.033, 16.986], [2.343, 2.264, 22.589], [0.844, 8.721, 20.46], [4.092, 2.588, 24.405], [4.092, 1.149, 22.88], [5.161, 2.513, 19.837], [7.593, 7.837, 24.406], [2.341, 4.989, 22.395], [2.342, 8.985, 23.979], [0.568, 1.146, 20.758], [5.84, 8.292, 19.467], [0.591, 6.4, 22.878], [5.843, 8.986, 23.98], [0.591, 1.149, 22.879], [2.342, 7.516, 22.587], [4.092, 10.279, 24.355], [5.201, 6.012, 18.203], [5.231, 3.116, 17.858], [2.199, 7.204, 20.106], [3.679, 3.758, 19.79], [7.591, 1.15, 22.88], [4.092, 6.4, 22.878], [5.852, 6.316, 20.08], [1.179, 3.669, 20.378], [7.621, 3.466, 17.098], [2.848, 8.672, 18.812], [1.98, 0.41, 16.345], [5.173, 8.273, 16.136], [2.694, 0.908, 7.666], [3.606, 9.789, 14.67], [3.147, 5.217, 13.737], [6.525, 5.342, 15.544], [6.895, 8.289, 12.437], [0.417, 5.403, 16.544], [1.331, 3.544, 14.331], [5.9, 4.811, 12.722], [7.56, 8.684, 17.292]]}, "run_times": ["melt and quench of 2 cells with the learned potential PET-MAD, 64 runs (158 atoms): 2,030 to 7,822 s each on 4 vCPUs (AMD EPYC, Intel Xeon).", "r²SCAN relaxation, 126 runs (158 atoms): 132 to 1,208 s each on 16 vCPUs (AMD EPYC, Intel Xeon).", "HSE06 single point, 4 runs (158 atoms): 403 to 913 s each on 16 vCPUs (AMD EPYC, Intel Xeon)."]}